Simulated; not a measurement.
{"formula": "AlRu2O6", "space_group": "P321", "property": "band gap", "method": {"name": "HSE06, without phonons or spin–orbit coupling", "program": "dft", "known_error": "In our one test on a magnet of a 4d or 5d metal HSE06's gap was about 2 eV wider than the measured one, and in 44 magnetic insulators of 3d metals it missed by 0.7 eV on average."}, "notes": ["Whether the gap is direct is judged in the zone of the magnetic cell, which is twice as large as the crystal's primitive cell and folds its bands.", "The remaining notes are on the crystal's structure and ground state.", "Without a U, r²SCAN can turn an insulating oxide or halide with moments into a metal.", "r²SCAN can give a metal moments that are too large, or that the real one lacks, and can choose the wrong order."], "caution": "Some of these results are doubtful; see the notes after them.", "values": {"band_gap_eV": 0.64, "gap_type": "indirect, but nearly direct", "least_direct_gap_eV": 0.66}, "structure": {"cell": {"a": 8.418, "c": 4.316}, "sites": [["Al", "1a", 0, 0, 0], ["Al", "2d", "1/3", "2/3", 0.4921], ["Ru", "3e", 0.3466, 0, 0], ["Ru", "3f", 0.6806, 0, 0.5], ["O", "6g", 0.1031, 0.2174, 0.2305], ["O", "6g", 0.1169, 0.5702, 0.256], ["O", "6g", 0.2176, 0.4492, 0.7278]], "relaxed_in": "r²SCAN", "starting_structure": "a calculated one from the Alexandria database"}, "ground_state": {"method": "r²SCAN", "program": "dft", "energy_above_hull_meV_per_atom": 23, "band_gap_eV": 0.0, "magnetic_order": "antiferromagnetic", "kind_of_order_is_decided_in_this_method": false}, "notes_on_the_results": {"notes": ["HSE06 can hold up moments and open a false gap in a compound of a 4d or 5d metal that is really a metal, as many ruthenates and molybdates are.", "The structure was relaxed as a metal's, since r²SCAN leaves it no gap.", "The remaining notes are on the crystal's structure and ground state.", "The magnetic order is undecided, since the lowest states are too close to rank with confidence.", "In its magnetic order, a distortion strains the crystal by up to 0.7% and shifts atoms by up to 0.02 Å, which is averaged out in the structure that is given.", "The ground state leaves out spin–orbit coupling, which is strong on Ru, and can change or remove the moments, and with them the order and any gap."]}, "run_times": {"this_property": ["HSE06 single point with band energies, 2 runs (54 atoms, 30 k-points, spin-polarised): 4.9 min (bands at 10 k-points) and 5.8 min (bands at 7 k-points) on 32 vCPUs (AMD EPYC).", "PBEsol+U single point, 6 runs (54 atoms, 6 k-points, spin-polarised): 23 to 46 s each on 4 vCPUs (AMD EPYC), summing to 3.4 min.", "PBEsol+U search for the lowest filling of the orbitals (54 atoms, 6 k-points, spin-polarised, light settings): 3.4 min on 16 vCPUs (AMD EPYC).", "HSE06 single point with band energies (54 atoms, 30 k-points, bands at 10 k-points, spin-polarised): 48 min on 32 vCPUs (AMD EPYC).", "Together these used 32 vCPU-hours."]}}